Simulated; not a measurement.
{"formula": "Zr4PtZn3", "space_group": "Pmm2", "property": "electric field gradients and quadrupole couplings", "method": {"name": "r²SCAN", "program": "dft", "known_error": "These runs use's own PAW data, which differ from the ground state's."}, "notes": ["The gradients are for atoms at rest. Vzz is the tensor's principal value of largest size. A coupling is the size of eQVzz/h, for the isotope's tabulated quadrupole moment Q (Stone, IAEA, INDC(NDS)-0833, 2021). A site's number counts its element's sites in the structure's order.", "Spin–orbit coupling is left out, which can move the gradients at and beside Pt. In our tests it moved some heavy elements' by next to nothing, and Bi's in Bi₂Se₃ by over half.", "We haven't compared a gradient at Pt with measurement, so the known error doesn't cover it."], "caution": "Some of these results are doubtful; see the notes after them.", "values": {"sites": {"Zr1": {"Vzz_1e21_V_per_m2": 4.48, "asymmetry": 0.74, "isotope": "91Zr", "quadrupole_coupling_size_MHz": 19.1, "highest_NQR_line_MHz": 5.27}, "Zr2": {"Vzz_1e21_V_per_m2": -4.92, "asymmetry": 0.98, "isotope": "91Zr", "quadrupole_coupling_size_MHz": 21.0, "highest_NQR_line_MHz": 5.56}, "Zr3": {"Vzz_1e21_V_per_m2": 4.31, "asymmetry": 0.97, "isotope": "91Zr", "quadrupole_coupling_size_MHz": 18.3, "highest_NQR_line_MHz": 4.88}, "Zr4": {"Vzz_1e21_V_per_m2": -3.58, "asymmetry": 0.51, "isotope": "91Zr", "quadrupole_coupling_size_MHz": 15.2, "highest_NQR_line_MHz": 4.37}, "Pt": {"Vzz_1e21_V_per_m2": 26.8, "asymmetry": 0.16, "Vzz_axis": "along a"}, "Zn1": {"Vzz_1e21_V_per_m2": 5.99, "asymmetry": 0.16, "isotope": "67Zn", "quadrupole_coupling_size_MHz": 17.7, "highest_NQR_line_MHz": 5.28}, "Zn2": {"Vzz_1e21_V_per_m2": 5.58, "asymmetry": 0.22, "isotope": "67Zn", "quadrupole_coupling_size_MHz": 16.5, "highest_NQR_line_MHz": 4.89}, "Zn3": {"Vzz_1e21_V_per_m2": 4.55, "asymmetry": 0.16, "isotope": "67Zn", "quadrupole_coupling_size_MHz": 13.4, "highest_NQR_line_MHz": 4.01}}}, "structure": {"cell": {"a": 3.425, "b": 4.195, "c": 10.538}, "sites": [["Zr", "1a", 0, 0, 0], ["Zr", "1b", 0, 0.5, 0.3104], ["Zr", "1c", 0.5, 0, 0.505], ["Zr", "1d", 0.5, 0.5, 0.8008], ["Pt", "1a", 0, 0, 0.7335], ["Zn", "1b", 0, 0.5, 0.5764], ["Zn", "1c", 0.5, 0, 0.2262], ["Zn", "1d", 0.5, 0.5, 0.0797]], "relaxed_in": "r²SCAN", "starting_structure": "a calculated one from the Alexandria database"}, "ground_state": {"method": "r²SCAN", "program": "dft", "energy_above_hull_meV_per_atom": 62, "magnetic_order": "none"}, "notes_on_the_results": {"notes": ["By Löwdin's projections in the DFT code, Pt's d orbitals hold 8.91 electrons, and dxy + dx²−y² − (dxz + dyz)/2 − dz² is −0.08, with z along the axis of Vzz. These counts move charge from anions to cations, so they compare only between sites with like neighbours, and to about 0.03 electron. A positive imbalance makes Vzz more positive, but uneven p orbitals, which aren't counted, often outweigh it.", "The gradient at Pt is what is left of large parts that cancel.", "At Zr1, Zr2, Zr3, Zr4, Zn1, Zn2 and Zn3, a coarser mesh of k-points may change the gradient by up to a quarter, or by 0.04 × 10²¹ V/m² where it is small.", "Where the asymmetry is near 1, Vzz's sign and axis say little."]}, "run_times": {"this_property": ["r²SCAN single point with electric field gradients (8 atoms, 2,700 k-points): 3.7 min on 4 vCPUs (Intel Xeon).", "r²SCAN single point with electric field gradients on a coarser k-mesh as a check (8 atoms, 1,232 k-points): 1.7 min on 4 vCPUs (Intel Xeon).", "r²SCAN single point (8 atoms, 576 k-points): 79 s on 4 vCPUs (AMD EPYC).", "Together these used 27 vCPU-minutes."]}}